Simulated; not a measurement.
{"material": "amorphous Sb₃₉Ge₈Te₅₃", "nominal_atomic_percent": {"Ge": 8.0, "Sb": 39.0, "Te": 53.0}, "how_its_cells_were_made": "A learned potential (a NEP) cooled 6 melts of about 99 atoms (starting temperature 1200 K) at 0.7 to 6.3 K/ps, under 0.3 GPa, and another, PET-MAD, annealed them. VASP, in r²SCAN+rVV10 without spin, then relaxed each glass's atoms and volume at 0 K. The melts were cooled under a load, which was chosen to bring six trial glasses near their measured densities. So fast a quench leaves more disorder than a real glass has, and the composition may really crystallise or unmix.", "cells": 4, "density": {"method": "The volume that VASP's r²SCAN+rVV10 gave after the learned potential's quench.", "known_error": "It was about 4% under the measured density in 32 chalcogenide glasses and films.", "g_per_cm3": 5.83}, "thermal_conductivity": {"method": "Calculated by the harmonic theory of Allen and Feldman, in r²SCAN+rVV10 without spin, by our plane-wave PAW DFT code. That relaxed each cell's atoms again at its volume, to 0.003 eV/Å, and found its force constants by perturbation theory, at 300 eV and Γ. They were interpolated to 4×4×4 wavevectors, with the long-ranged forces of the Born charges. Those forces are left out in cell 2, where the filled and empty levels at that k-point, which may be a defect's, lie within 0.5 eV, and the levels there are smeared by 0.05 eV. A mode's diffusivity sums its couplings to the others by the heat flux, and we gave that sum's delta function a Gaussian's standard deviation of 0.26 to 0.28 meV, which is four spacings of the lower half of the modes. The modes have Bose–Einstein statistics, and the structure is frozen at every temperature. Anharmonicity, the long free paths of sound waves, any electrons' heat and a film's interfaces are left out.", "known_error": "It usually reads low, and it failed its check on changes. For about 35 chalcogenide glasses and films at room temperature, it gave a median of about 0.75 of the measured value, and 0.6 to 1.15 for eight in ten. Most bulk selenides read about 0.7, as did Ge₂Sb₂Te₅, the best-measured film, while one laboratory's films and two Te-rich glasses mostly read high. It followed the changes among bulk Ge–Ga–Se glasses, but among like tellurides it did worse than assuming none. Other temperatures are unchecked, and many such glasses soften or crystallise below 600 K.", "numerical_tests": "In tests on about ten chalcogenide cells, another k-point moved the value at 300 K by up to 4%, and the recommended 500 eV by about 1% at most. Leaving out the Born charges' forces lowered it by 2 to 6%. VASP's force constants, with our own sum, gave 7% more in one cell. Twice the atoms moved GeSe₂'s by −1 ± 3%.", "cautions": ["Some of these results are doubtful; see the notes after them."], "at_300_k_w_per_m_k": 0.16, "its_standard_error_over_the_cells": 0.007, "by_cell_at_300_k_w_per_m_k": {"1": 0.14, "2": 0.162, "3": 0.177, "4": 0.162}, "thermal_diffusivity_at_300_k_mm2_per_s": 0.136, "by_temperature_w_per_m_k": {"100 K": 0.15, "150 K": 0.156, "200 K": 0.158, "250 K": 0.159, "300 K": 0.16, "400 K": 0.161, "500 K": 0.161, "600 K": 0.161}, "notes_on_the_results": {"cautions": ["In cell 4, some interpolated modes away from Γ are imaginary, and are left out."]}}, "minimum_thermal_conductivity": {"method": "Cahill and Pohl's formula, for comparison, with the speeds of sound from Voigt's averages of VASP's r²SCAN+rVV10 elastic constants. For those a learned potential proposed how the ions follow a strain.", "known_error": "It reads high. For about 35 chalcogenides, the value at 300 K was a median 1.3 times the measured one, and 1.1 to 2.1 for eight in ten. Such cells' Young's moduli average about 14% under the measured ones, so the speeds are probably a little low.", "longitudinal_and_transverse_speeds_km_per_s": [2.26, 1.25], "at_300_k_w_per_m_k": 0.25, "at_high_temperature_w_per_m_k": 0.25}, "thermodynamics": {"method": "Our harmonic sums over the same r²SCAN+rVV10 modes of our DFT code, at constant volume.", "known_error": "They weren't checked against measurements. They leave out anharmonicity, expansion, the glass transition and the configurational entropy.", "heat_capacity_j_per_g_k": {"100 K": 0.173, "150 K": 0.19, "200 K": 0.197, "250 K": 0.2, "300 K": 0.202, "400 K": 0.204, "500 K": 0.205, "600 K": 0.205}, "vibrational_entropy_at_300_k_j_per_k_and_mole_of_atoms": 49.7, "zero_point_energy_mev_per_atom": 17.5}, "vibrations": {"method": "Our sums over the same harmonic r²SCAN+rVV10 modes and Allen–Feldman diffusivities of our DFT code, with the cells pooled. A participation ratio is 1 where all atoms share a mode's energy equally.", "known_error": "They weren't checked against measurements. In four cells of various glasses, VASP's wavenumbers agreed within about 5 cm⁻¹ (root mean square). So small a cell describes the lowest band poorly, and overstates a localised mode's participation ratio.", "columns": ["per cent of the modes", "their mean diffusivity in mm²/s", "per cent of the conductivity at 300 K", "their mean participation ratio at Γ", "per cent of the infrared intensity at Γ, by the Born charges of cells 1, 3 and 4"], "by_wavenumber_per_cm": {"0 to 20": [3.3, 0.503, 12.5, 0.38, 1.8], "20 to 40": [12.6, 0.277, 26.2, 0.51, 6.5], "40 to 60": [17.1, 0.195, 24.9, 0.51, 10.0], "60 to 80": [16.0, 0.138, 16.4, 0.45, 14.1], "80 to 100": [9.0, 0.088, 5.9, 0.29, 12.9], "100 to 120": [6.4, 0.066, 3.1, 0.19, 18.6], "120 to 140": [9.7, 0.062, 4.4, 0.25, 14.7], "140 to 160": [13.3, 0.05, 4.8, 0.28, 12.8], "160 to 180": [9.1, 0.026, 1.7, 0.16, 5.7], "180 to 200": [1.3, 0.003, 0.0, 0.03, 1.2], "200 to 220": [1.4, 0.004, 0.0, 0.03, 1.2], "220 to 240": [0.8, 0.0, 0.0, 0.02, 0.4], "240 to 260": [0.1, 0.0, 0.0, 0.02, 0.0]}}, "dielectric_response": {"method": "Perturbation theory in r²SCAN+rVV10 by our DFT code, on one shifted k-point, with the ions' part from the harmonic modes at Γ. One soft mode can dominate that part in a cell, so these are medians over cells 1, 3 and 4.", "known_error": "These weren't checked against measurements, and defect levels in a quenched cell's gap can inflate them. In 99 chalcogenide cells the electronic constant was a median 6% above that of a method in VASP, and the static one 9%. In cells 1, 3 and 4, the program warned that the k-points may be too few for this response.", "electronic_dielectric_constant": 22.6, "static_dielectric_constant": 57.5, "mean_born_charges_e": {"Ge": 2.33, "Sb": 2.83, "Te": -2.44}}, "notes_on_the_results": {"remarks": ["3 of the 6 melts showed Bragg peaks at first, and ended amorphous only when cooled again, faster.", "2 of the 6 melts ended with crystallites or stacked layers, and are left out."]}, "run_times": ["r²SCAN+rVV10 relaxation, perturbation theory with a field and Allen–Feldman sums in our DFT code, 3 runs (98 to 102 atoms): 3,068 to 3,302 s each on 16 vCPUs (AMD EPYC).", "r²SCAN+rVV10 relaxation, perturbation theory and Allen–Feldman sums in our DFT code (98 atoms): 2,730 s on 16 vCPUs (AMD EPYC)."]}